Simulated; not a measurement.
{"formula": "CaRhPdAs2", "space_group": "I-4m2", "property": "optical response and colour of a metal", "method": {"name": "r²SCAN", "program": "dft", "known_error": "In our tests on 21 metals, its reflectance near 633 nm missed the measured one by 4 percentage points in the median, but by 19 to 28 in copper, TiN and AuAl₂, and in an earlier test by 38 in VN."}, "notes": ["The spectrum is that of independent particles, without local fields or spin–orbit coupling. The free electrons' damping isn't calculated, but taken as 0.1 eV. The transitions between bands are smeared by 0.1 eV, and their lifetimes, which would smooth peaks and dips, are left out.", "A reflectance is a flat surface's at normal incidence, and the colour is that of its mirror reflection in daylight. They and ε are means over polarisations. The film is free-standing and has that mean ε, and the sunlight is AM1.5G. The sphere is far smaller than the wavelength, and a value for a range is a mean over photon energy.", "The lowest plasmon is taken as the first energy at which ε₁ rises through zero with an ε₂ under 2, or under 5 if that zero is sharp. The strongest peak of energy loss can lie far higher. Over 8 eV ε₁ often grazes zero, so the plasmon can be many eV wide, and another zero could have counted. Its energy hasn't been tested against measurement."], "structure": {"cell": {"a": 4.27, "c": 10.146}, "sites": [["Ca", "2a", 0, 0, 0], ["Rh", "2c", 0, 0.5, 0.25], ["Pd", "2d", 0, 0.5, 0.75], ["As", "4e", 0, 0, 0.3759]], "relaxed_in": "r²SCAN", "starting_structure": "a calculated one from the Alexandria database"}, "values": {"unscreened_plasma_energy_of_free_electrons_eV": 3.98, "least_unscreened_plasma_energy_over_polarisations_eV": 3.5, "polarisation_of_plasmon_and_onset": "along c", "lowest_plasmon_eV": 14.17, "interband_onset_eV": null, "reflectance_percent": {"450 nm": 39, "550 nm": 44, "633 nm": 50, "650 nm": 51}, "permittivity_at_633_nm": {"ε1": -0.9, "ε2": 10}, "interband_ε2": {"0.5 eV": 57, "0.75 eV": 33, "1 eV": 19, "1.25 eV": 14, "1.5 eV": 13, "2 eV": 9.6, "3 eV": 11, "5 eV": 5.8}, "plasmonic_quality_−ε1/ε2_at_633_nm": 0.09, "colour_CIELAB": {"L*": 73, "a*": 2, "b*": 5, "C*": 5}, "sunlight_absorbed_by_an_opaque_piece_percent": 47, "daylight_through_a_10_nm_film_percent": 39, "width_of_hyperbolic_range_eV": 0.0, "absorption_of_a_small_sphere_in_water_um2_per_um3": {"400 to 700 nm": 20, "700 to 1350 nm": 7.7}, "mean_interband_ε2_from_800_to_2500_nm": 24}, "ground_state": {"method": "r²SCAN", "program": "dft", "energy_above_hull_meV_per_atom": 89, "magnetic_order": "none"}, "notes_on_the_results": {"notes": ["The free electrons' plasma energy is 3.98 eV (3.5 across c and 4.8 along c). The plasmon is given for light polarised along c, where the crystal conducts best. That polarisation's ε₁ first rises through zero at 3.15 eV, but with an ε₂ of 5.9 that is too damped to count as a plasmon. The lowest zero that is sharp, or has little loss, is the plasmon at 14.17 eV.", "For light polarised along c, the ε₂ of the transitions between bands is already over 1 at 0.3 eV, the lowest energy that is looked at, so no onset is given. A clear window, in which it stays under 1 just above the plasmon, is looked for only where the plasmon lies under 5 eV.", "At 633 nm, by axis, ε is 3.6 + 11i across c and −9.9 + 8.6i along c. Depending on the polarisation, it reflects 40% across c and 70% along c, a contrast of 30 points.", "The absorption of a small sphere of it in water has no strong, clear peak between 0.5 and 5 eV, but rises to 59 μm² per μm³ by 5 eV. The sphere's plasmon needs ε₁ near −3.5 and a small ε₂.", "From 1.28 eV to 3.15 eV, ε₁ is negative for one polarisation and positive for another, and that is the widest of several such stretches. But to count as hyperbolic it has to be larger in size than ε₂ in both, and no such range is 0.05 eV wide. Within that stretch it comes nearest at 2.12 eV, where ε is 6.7 + 11i across c and −6.2 + 6.2i along c."]}, "run_times": {"this_property": ["r²SCAN single point with independent-particle optics (5 atoms, 600 k-points, 82 bands, k·p interpolation between the k-points): 57 s on 4 vCPUs (AMD EPYC)."]}}